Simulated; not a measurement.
{"formula": "Ta2VRh9", "space_group": "P4/mmm", "property": "Bader charges", "method": {"name": "r²SCAN, with Bader's analysis of the density", "program": "our DFT code", "known_error": "In our tests on over 100 crystals, our DFT code's and VASP's mean charges of an element differed by 0.01 e in the median, and by about 0.3 e at most, in perchlorates, where our DFT code's match a calculation with all the electrons."}, "notes": ["Sites are numbered by element in the order of the structure's list, and are given only where an element's atoms differ by 0.05 e or more.", "A Bader charge is not an oxidation state: in a salt it's usually smaller, and in an alloy it also counts how the atoms share the space.", "Our own script averages the atoms' charges, and gives any maximum of the density on a bond between two like atoms of a non-metal or metalloid to those atoms.", "Electrons between the atoms, as in an electride, count as an atom's unless the density has a maximum there.", "The values leave out spin–orbit coupling."], "structure": {"cell": {"a": 3.836, "c": 11.497}, "sites": [["Ta", "2g", 0, 0, 0.3311], ["V", "1a", 0, 0, 0], ["Rh", "1c", 0.5, 0.5, 0], ["Rh", "2e", 0, 0.5, 0.5], ["Rh", "2h", 0.5, 0.5, 0.3312], ["Rh", "4i", 0, 0.5, 0.1608]], "relaxed_in": "r²SCAN", "starting_structure": "a calculated one from the Alexandria database"}, "values": {"mean_charges_e": {"Ta": 1.6, "V": 1.29, "Rh": -0.5}, "charges_of_unlike_sites_e": {"Rh1": -0.41, "Rh2": -0.52, "Rh3": -0.54, "Rh4": -0.48}, "mean_basin_volumes_Å3": {"Ta": 12.1, "V": 9.2, "Rh": 15.1}}, "ground_state": {"method": "r²SCAN", "program": "our DFT code", "energy_above_hull_meV_per_atom": 8, "magnetic_order": "none"}, "run_times": {"this_property": ["Our DFT code, r²SCAN single point with Bader charges (12 atoms, 486 k-points): 35 s on 4 vCPUs (AMD EPYC)."]}}